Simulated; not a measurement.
{"formula": "ErMn2O5", "space_group": "Pbam", "property": "band gap and magnetic moments under pressure", "method": {"name": "r²SCAN+U (U = 1.7 eV on Mn), from cells of slightly less and more volume with the shape and atoms relaxed, at 0 K", "program": "our DFT code", "known_error": "In our tests of r²SCAN on nine mostly stiff crystals without moments, the gap's dE/d ln V was on average 1.0 eV from the measured one and its dE/dP 7 meV per GPa, though a soft crystal's error per GPa can be many times that, and those tests say nothing of a magnet's slopes; none of those tests used our PAW files with 4f in the core."}, "notes": ["With 4f held in the core, the band edges are those of the other electrons, and the real crystal may have a 4f level between them.", "The remaining notes are on the crystal's structure and ground state.", "Er is calculated as trivalent, with its 4f electrons held in the core, so their moment and levels are left out. Its PAW file is pslibrary's, regenerated with an added f projector that was set by agreement with VASP.", "In our tests on oxides, the gap in r²SCAN with a U missed measured ones by 0.5 eV on average, and was about as often too wide as too narrow.", "r²SCAN+U can choose the wrong magnetic order, or give one to a crystal that really has none."], "structure": {"cell": {"a": 7.182, "b": 8.44, "c": 5.674}, "sites": [["Er", "4g", 0.1361, 0.3291, 0], ["Mn", "4e", 0, 0, 0.2538], ["Mn", "4h", 0.0862, 0.6514, 0.5], ["O", "4f", 0, 0.5, 0.2692], ["O", "4g", 0.1642, 0.0573, 0], ["O", "4h", 0.1509, 0.0693, 0.5], ["O", "8i", 0.1078, 0.7939, 0.2405]], "relaxed_in": "r²SCAN+U (U = 1.7 eV on Mn)", "starting_structure": "a measured one from the Crystallography Open Database"}, "values": {"gap_slope_with_pressure_meV_per_GPa": 6.6, "gap_slope_with_log_volume_eV": -1.15, "least_direct_gap_slope_with_log_volume_eV": -1.05, "log_moment_slope_with_log_volume": 0.28, "hydrostatic_bulk_modulus_GPa": 173}, "ground_state": {"method": "r²SCAN+U", "program": "our DFT code", "energy_above_hull_meV_per_atom": 0, "band_gap_eV": 1.73, "magnetic_order_without_4f_moments": "antiferromagnetic"}, "notes_on_the_results": {"notes": ["With 2% less and more volume (steps of 0.02 in ln V), and the shape and atoms relaxed, in the same magnetic order, the pressure changes by +3.60 and −3.34 GPa, which is a bulk modulus of 173 GPa. Each 1% of volume changes a by 0.59%, b by 0.22% and c by 0.20%.", "The r²SCAN+U gap changes by +23 meV when squeezed and by −23 meV when stretched, so dE/d ln V is −1.15 eV and dE/dP is 6.6 meV per GPa.", "The least direct gap changes by +21 meV when squeezed and by −21 meV when stretched, so its dE/d ln V is −1.05 eV and its dE/dP is 6.0 meV per GPa.", "The integral of the spin density's size, which is 0.92 μB per atom, changes by −0.55% when squeezed and by +0.57% when stretched, so d ln m/d ln V is 0.28."]}, "run_times": {"this_property": ["Our DFT code, r²SCAN+U relaxation in a fixed cell, 6 runs (64 atoms, 64 k-points, spin-polarised): from 2.0 min (4 steps) to 4.3 min (6 steps) on 16 vCPUs (AMD EPYC), summing to 18 min.", "Our DFT code, r²SCAN+U single point with band energies, 3 runs (64 atoms, 64 k-points, spin-polarised): from 2.2 min (bands at 26 k-points) to 3.0 min (bands at 28 k-points) on 16 vCPUs (AMD EPYC), summing to 7.4 min.", "Together these used 6.8 vCPU-hours."]}}